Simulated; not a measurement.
{"formula": "LiLaS2", "space_group": "P2_1/c", "property": "band gap", "method": {"name": "HSE06, without phonons or spin–orbit coupling, but for the values that name the coupling", "program": "dft", "known_error": "In our tests on 150 semiconductors to which it gave 1 to 4 eV, HSE06 missed the measured gap by 0.3 eV on average, and was up to about 1 eV too narrow in ionic ones."}, "notes": ["Coordinates of k are in the reciprocal axes of the conventional cell."], "values": {"band_gap_eV": 2.8, "gap_type": "indirect", "valence_top_at": "Γ", "conduction_bottom_at": "zone-boundary point k = (0.5, 0, 0)", "least_direct_gap_eV": 3.27, "least_direct_gap_at": "zone-boundary point k = (0.5, 0, 0)", "band_gap_with_spin_orbit_eV": 2.8}, "structure": {"cell": {"a": 6.944, "b": 7.384, "c": 7.005, "beta": 101.81}, "sites": [["Li", "4e", 0.1737, 0.1415, 0.1848], ["La", "4e", 0.297, 0.5671, 0.1953], ["S", "4e", 0.0716, 0.6339, 0.7996], ["S", "4e", 0.4152, 0.2375, 0.986]], "relaxed_in": "r²SCAN", "starting_structure": "a calculated one from the Alexandria database"}, "ground_state": {"method": "r²SCAN", "program": "dft", "energy_above_hull_meV_per_atom": 0, "band_gap_eV": 2.33, "magnetic_order": "none"}, "notes_on_the_results": {"notes": ["Spin–orbit coupling doesn't change the gap in r²SCAN on this structure, and so is taken not to change HSE06's."]}, "run_times": {"this_property": ["HSE06 single point with band energies (16 atoms, 36 k-points, bands at 5 k-points): 24 s on 16 vCPUs (AMD EPYC).", "r²SCAN+SOC single point with band energies (16 atoms, 36 k-points, with a search for the band edges over many further k-points): 16 s on 16 vCPUs (AMD EPYC).", "Together these used 11 vCPU-minutes.", "Of these, the runs added for a study of the band edges with spin–orbit coupling (methods run: r²SCAN+SOC) used 4.3 vCPU-minutes.", "A calculation may also rest on runs that weren't added for it."]}}